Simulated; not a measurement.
{"formula": "BaNbSbO6", "space_group": "P-31c", "property": "Bader charges", "method": {"name": "r²SCAN, with Bader's analysis of the density", "program": "our DFT code", "known_error": "In our tests on over 100 crystals, our DFT code's and VASP's mean charges of an element differed by 0.01 e in the median, and by about 0.3 e at most, in perchlorates, where our DFT code's match a calculation with all the electrons."}, "notes": ["A Bader charge is not an oxidation state: in a salt it's usually smaller, and in an alloy it also counts how the atoms share the space.", "Our own script averages the atoms' charges, and gives any maximum of the density on a bond between two like atoms of a non-metal or metalloid to those atoms.", "The values leave out spin–orbit coupling.", "The remaining notes are on the crystal's structure and ground state.", "In a wide-gap oxide of Ti, V, Nb, Ta, Mo or W, the gap in r²SCAN is typically 0 to 15% below the measured edge of absorption, by our tests."], "structure": {"cell": {"a": 5.368, "c": 11.401}, "sites": [["Ba", "2b", 0, 0, 0], ["Nb", "2c", "1/3", "2/3", 0.25], ["Sb", "2d", "2/3", "1/3", 0.25], ["O", "12i", 0.0012, 0.393, 0.6523]], "relaxed_in": "r²SCAN", "starting_structure": "a calculated one from the Alexandria database"}, "values": {"mean_charges_e": {"Ba": 1.72, "Nb": 2.87, "Sb": 3.06, "O": -1.27}, "mean_basin_volumes_Å3": {"Ba": 26.0, "Nb": 9.1, "Sb": 9.1, "O": 16.3}}, "ground_state": {"method": "r²SCAN", "program": "our DFT code", "energy_above_hull_meV_per_atom": 47, "magnetic_order": "none"}, "run_times": {"this_property": ["Our DFT code, r²SCAN single point with Bader charges (18 atoms, 196 k-points): 20 s on 4 vCPUs (AMD EPYC)."]}}